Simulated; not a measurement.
{"material": "Fm-3m Ag(111) on P6₃/mcm Sc₅Ge₃(0001)", "family": "joints between two conductors", "design": {"substrate": "Sc5Ge3", "film": "Ag", "fit": 1}, "method": "One abrupt interface between two stoichiometric slabs in vacuum, at 0 K, with the film strained to the substrate. Indices are on the axes of each space group's standard setting. Each crystal was relaxed beforehand in r²SCAN+rVV10 in VASP. The learned potential PET-MAD ranked its faces and endings, and with D3 chose the arrangement, and but for magnetic metals and some other magnets set the film's thinning and inner displacements and each slab's far face, which DFT holds as they are. r²SCAN+rVV10 in our DFT code (PAW, 480 eV, dipole correction) relaxed up to 6 Å on each side of the interface, and the same atoms of each slab alone, for up to three pairs of endings. The values are those of the pair with the highest work of separation less the cost of its two cuts, which is the potential's less what the bare slabs gain in DFT.", "check_against_measurements": {"summary": "The works were compared with published values for 30 pairs. The 6 pairs of solid elements, whose values rest on estimated surface energies, were 0.27 J/m² off (root mean square), but the 24 of a metal on a carbide, nitride or boride, mostly measured as liquid drops and then raised by 28% (the median by which the solid metals' calculated surface energies exceed their liquids' measured surface tensions), were 1.3 J/m² too high on average, and their differences hardly beat predicting none (1.15 against 1.26 J/m²). The work functions of 41 faces, nearly all of elements, were 0.31 eV off, and 0.11 eV too low on average. Works between other compounds, and the distance, are unchecked. About a fifth of the library was added after this comparison: most of its magnets, ordered alloys and semimetals, every crystal of over 24 atoms, and those with Pr, Nd or a noble gas.", "properties": {"work of separation": {"bar": "missed, with an error in a change of 1.18 J/m², against a bar of 0.45 and 1.44 for predicting no change", "least_change_taken_as_resolved": "1.45 J/m²"}, "contact potential": {"bar": "missed, with an error in a change of 0.41 eV, against a bar of 0.30 and 0.82 for predicting no change", "least_change_taken_as_resolved": "0.45 eV"}}}, "warnings": ["Nothing tests how far the two crystals would react in time, or whether this interface could be grown. Other faces, endings or oxygen contents can give very different values."], "substrate": {"formula": "Sc5Ge3", "space_group": "P6_3/mcm", "lattice_lengths_A": [7.926, 7.926, 5.889], "face": "(0001)", "cells_in_the_ending": 1, "outer_planes_before_relaxing": "Sc₂, Sc₃Ge₃ at 1.5 Å, Sc₂ at 2.9 Å", "on_the_relaxed_bare_face": "each element's outermost atom lies at a depth of 0.0 Å for Sc and 1.3 Å for Ge", "bare_work_function_eV": 2.44}, "film": {"formula": "Ag", "space_group": "Fm-3m", "lattice_lengths_A": [4.083, 4.083, 4.083], "face": "(111)", "cells_in_the_ending": 1, "outer_planes_before_relaxing": "Ag, Ag at 2.4 Å", "note": "The lattice lengths are the unstrained crystal's, and the bare levels the strained film's.", "bare_work_function_eV": 4.36}, "fit": "7 cells of Ag(111) on 1 of Sc₅Ge₃(0001), with [2-31] along [11-20], in 54.4 Å² and 67 atoms; the film is strained by +3.8% and +3.8% in the plane and −2.8% along its normal", "values": {"work_of_separation_J_per_m2": 2.27, "shortest_distance_across_A": 2.62, "contact_potential_eV": 1.93}, "standard_errors": {}, "definitions": {"work_of_separation_J_per_m2": "The energy to part the interface into two relaxed slabs, with the film still strained.", "shortest_distance_across_A": "The shortest distance between an atom of the substrate and one of the film.", "contact_potential_eV": "The film's work function less the substrate's, on the bare faces that join."}, "search": ["the learned potential PET-MAD, with D3's dispersion, relaxed 64 placings of 3 pairs of endings, and has a work of separation of 2.38 J/m² for this one", "Sc₅Ge₃ ends, before relaxing and in one cell of its face, in Sc₂, Sc₃Ge₃ at 1.5 Å, Sc₂ at 2.9 Å"], "other_endings": ["in the same DFT with Sc₅Ge₃ ending in Sc, Sc₃Ge₃ at 1.5 Å, Sc₂ at 2.9 Å (the cut goes through a plane of Sc₂, and leaves it partly filled, with Sc), which ranks 0.15 J/m² behind: contact potential +1.67 eV and work of separation 2.11 J/m², with a bare work function of 2.70 eV for Sc₅Ge₃ and Ag–Ge nearest across (its joined cell's furthest atom, of Ag, moved 1.30 Å; less sure, for a rearranged joined cell)", "in the same DFT with Sc₅Ge₃ ending in Sc₃Ge₃, Sc₂ at 1.5 Å, Sc₃Ge₃ at 2.9 Å, which ranks 0.29 J/m² behind: contact potential +0.15 eV and work of separation 1.99 J/m², with a bare work function of 4.21 eV for Sc₅Ge₃ and Ag–Ge nearest across (its joined cell's furthest atom, of Ag, moved 0.28 Å)"], "bonding": "shortest distance across 2.62 Å (Ag–Ge, the film's atom first); contacts within 1.17 times their covalent radii and 0.7 Å of both atoms' shortest: Ag–Ge 5.5 per nm² at 2.62 Å, Ag–Sc 40.4 per nm² at 2.84–3.30 Å", "structure": {"cell_A": [[7.926, 0.0, 0.0], [-3.963, 6.864, 0.0], [0.0, 0.0, 34.56]], "symbols": "Sc Sc Sc Ge Ge Ge Sc Sc Sc Sc Sc Ge Ge Ge Sc Sc Sc Sc Sc Ge Ge Ge Sc Sc Sc Sc Sc Ge Ge Ge Sc Sc Ag Ag Ag Ag Ag Ag Ag Ag Ag Ag Ag Ag Ag Ag Ag Ag Ag Ag Ag Ag Ag Ag Ag Ag Ag Ag Ag Ag Ag Ag Ag Ag Ag Ag Ag", "substrate_atoms": 32, "positions_from_the_learned_potential_A": [[-1.04, 1.81, 6.92], [-1.88, 6.86, 6.92], [2.92, 5.06, 6.93], [5.46, 4.27, 6.93], [4.93, 0.0, 6.93], [1.5, 2.59, 6.92], [3.96, 2.29, 8.11], [-0.0, 4.57, 8.11], [-2.99, 5.19, 9.73], [5.99, 0.0, 9.73], [0.97, 1.68, 9.73], [-1.55, 2.69, 9.71], [3.1, 0.0, 9.71], [2.41, 4.18, 9.72], [0.0, 4.58, 11.16], [3.96, 2.29, 11.16], [-0.95, 1.65, 12.64], [1.9, 0.0, 12.63], [3.01, 5.22, 12.63], [-2.41, 4.17, 12.64], [4.82, 0.0, 12.64], [1.56, 2.69, 12.64], [3.96, 2.29, 14.09], [0.0, 4.58, 14.08], [4.92, 5.2, 15.58], [6.02, 0.0, 15.59], [0.96, 1.66, 15.58], [-1.59, 2.76, 15.43], [-0.77, 6.86, 15.43], [2.37, 4.1, 15.43], [-0.0, 4.58, 17.13], [3.96, 2.29, 17.16], [5.64, 2.62, 27.64], [-0.59, 2.95, 25.36], [6.78, 1.31, 23.08], [5.63, 2.47, 20.66], [-1.21, 2.15, 17.93], [2.25, 6.54, 27.64], [7.91, 0.01, 25.36], [3.38, 5.23, 23.08], [2.26, 6.44, 20.93], [7.92, 0.0, 18.75], [3.38, 0.66, 27.64], [5.07, 0.99, 25.36], [0.55, 6.21, 23.08], [3.26, 0.74, 20.66], [5.04, 0.03, 18.6], [2.81, 3.6, 27.64], [4.51, 3.93, 25.36], [3.94, 2.29, 23.08], [2.95, 3.66, 20.66], [5.37, 4.37, 18.61], [-0.02, 4.58, 27.64], [1.68, 4.91, 25.36], [1.11, 3.27, 23.08], [-0.02, 4.59, 20.35], [2.71, 4.74, 17.94], [-2.85, 5.56, 27.64], [-1.15, 5.89, 25.36], [-1.72, 4.25, 23.08], [-2.76, 5.62, 20.93], [-1.51, 6.84, 17.93], [0.55, 1.64, 27.64], [2.24, 1.97, 25.36], [1.68, 0.33, 23.08], [0.45, 1.69, 20.93], [1.46, 2.47, 18.61]], "relaxed_positions_A": [[-1.04, 1.81, 6.92], [-1.88, 6.86, 6.92], [2.92, 5.06, 6.93], [5.46, 4.27, 6.93], [4.93, 0.0, 6.93], [1.5, 2.59, 6.92], [3.96, 2.29, 8.11], [-0.0, 4.57, 8.11], [-2.99, 5.19, 9.73], [5.99, 0.0, 9.73], [0.97, 1.68, 9.73], [-1.55, 2.69, 9.71], [3.1, 0.0, 9.71], [2.41, 4.18, 9.72], [0.0, 4.58, 11.16], [3.96, 2.29, 11.16], [-0.96, 1.66, 12.64], [1.91, 0.0, 12.64], [3.0, 5.2, 12.63], [-2.41, 4.16, 12.65], [4.81, 0.0, 12.65], [1.56, 2.69, 12.65], [3.96, 2.29, 14.11], [-0.0, 4.57, 14.1], [4.93, 5.19, 15.58], [5.99, 0.0, 15.58], [0.98, 1.69, 15.56], [-1.59, 2.76, 15.46], [-0.78, 6.86, 15.46], [2.38, 4.11, 15.47], [0.01, 4.58, 17.17], [3.95, 2.3, 17.19], [5.65, 2.63, 27.67], [-0.58, 2.96, 25.39], [6.78, 1.32, 23.11], [5.63, 2.48, 20.69], [-1.22, 2.13, 17.97], [2.25, 6.55, 27.67], [7.91, 0.01, 25.39], [3.38, 5.24, 23.11], [2.24, 6.44, 20.97], [7.92, 0.0, 18.82], [3.38, 0.67, 27.67], [5.08, 0.99, 25.39], [0.55, 6.22, 23.11], [3.28, 0.75, 20.7], [5.04, 0.03, 18.62], [2.82, 3.61, 27.67], [4.51, 3.94, 25.39], [3.95, 2.3, 23.11], [2.93, 3.66, 20.71], [5.4, 4.37, 18.63], [-0.01, 4.59, 27.67], [1.68, 4.92, 25.39], [1.12, 3.28, 23.11], [-0.0, 4.58, 20.39], [2.72, 4.75, 17.99], [-2.84, 5.57, 27.67], [-1.15, 5.9, 25.39], [-1.71, 4.26, 23.11], [-2.75, 5.62, 20.96], [-1.53, 6.85, 17.96], [0.55, 1.65, 27.67], [2.25, 1.97, 25.39], [1.69, 0.34, 23.11], [0.46, 1.69, 20.97], [1.45, 2.49, 18.63]], "largest_force_eV_per_A": 0.024}, "run_times": ["structure search with the learned potential PET-MAD and D3 (67 atoms): 215 s on 16 vCPUs (AMD EPYC).", "r²SCAN+rVV10 relaxation of a slab in our DFT code, 7 runs (32 to 67 atoms): 21 to 190 s each on 16 vCPUs (AMD EPYC, Intel Xeon).", "r²SCAN+rVV10 single point of a slab in our DFT code, 7 runs (32 to 67 atoms): 37 to 375 s each on 16 vCPUs (AMD EPYC, Intel Xeon)."]}